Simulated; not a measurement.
{"formula": "TlIrO3", "space_group": "R-3", "property": "electric field gradients and quadrupole couplings", "method": {"name": "r²SCAN+rVV10", "program": "dft", "known_error": "These runs use the DFT code's usual PAW data, as the ground state did."}, "notes": ["The gradients are for atoms at rest. Vzz is the tensor's principal value of largest size. A coupling is the size of eQVzz/h, for the isotope's tabulated quadrupole moment Q (Stone, IAEA, INDC(NDS)-0833, 2021).", "Spin–orbit coupling is left out, which can move the gradients at and beside Tl and Ir. In our tests it moved some heavy elements' by next to nothing, and Bi's in Bi₂Se₃ by over half.", "We haven't compared a gradient at Tl with measurement, so the known error doesn't cover it.", "The gradients are those of the magnetic state, whose order, uneven filling of the orbitals or slight distortion can give a site a gradient or an asymmetry that the structure's symmetry forbids. Where it makes a site's atoms differ, the largest is given. An NQR line leaves out the hyperfine field of that order, which would split it.", "The gradient at Ir depends on how its open d shell is filled, which spin–orbit coupling, left out here, can change. In our tests on four salts of Fe with nearly degenerate d orbitals, the splittings were mostly 1.6 to 3 times too large.", "The remaining notes are on the crystal's structure and ground state.", "The ground state's two gaps alone don't show whether spin–orbit coupling has inverted the bands.", "Without a U, r²SCAN+rVV10 can turn an insulating oxide or halide with moments into a metal.", "r²SCAN+rVV10 can give a metal moments that are too large, or that the real one lacks, and can choose the wrong order."], "caution": "Some of these results are doubtful; see the notes after them.", "values": {"sites": {"Tl": {"Vzz_1e21_V_per_m2": 1.99, "asymmetry": 0.0}, "Ir": {"Vzz_1e21_V_per_m2": -17.9, "asymmetry": 0.0, "Vzz_axis": "along c", "isotope": "191Ir", "quadrupole_coupling_size_MHz": 352, "highest_NQR_line_MHz": 176}, "O": {"Vzz_1e21_V_per_m2": -7.55, "asymmetry": 0.31, "isotope": "17O", "quadrupole_coupling_size_MHz": 4.67, "highest_NQR_line_MHz": 1.38}}}, "structure": {"cell": {"a": 5.354, "c": 18.664}, "sites": [["Tl", "6c", 0, 0, 0.1268], ["Ir", "6c", 0, 0, 0.3337], ["O", "18f", 0.0004, 0.3964, 0.9426]], "relaxed_in": "r²SCAN+rVV10", "starting_structure": "a calculated one, made by putting other elements into a structure from the Materials Project or the Crystallography Open Database and relaxing it with the learned potential PET-OMat"}, "ground_state": {"method": "r²SCAN+rVV10", "program": "dft", "energy_above_hull_meV_per_atom": 127, "magnetic_order": "antiferromagnetic", "kind_of_order_is_decided_in_this_method": false}, "notes_on_the_results": {"notes": ["By Löwdin's projections in the DFT code, Ir's d orbitals hold 6.86 electrons, and dxy + dx²−y² − (dxz + dyz)/2 − dz² is −0.26, with z along the axis of Vzz. These counts move charge from anions to cations, so they compare only between sites with like neighbours, and to about 0.03 electron. A positive imbalance makes Vzz more positive, but uneven p orbitals, which aren't counted, often outweigh it.", "The gradient at Ir is less sure than the known error says.", "At Tl and O, a coarser mesh of k-points may change the gradient by up to a quarter, or by 0.04 × 10²¹ V/m² where it is small.", "The remaining notes are on the crystal's structure and ground state.", "The magnetic order is undecided, since the lowest states are too close to rank with confidence.", "The moments vanish in a run with spin–orbit coupling, so the magnetic order that is given may exist only without it."]}, "run_times": {"this_property": ["r²SCAN+rVV10 single point with electric field gradients (10 atoms, 2,700 k-points, spin-polarised): 1.9 min on 16 vCPUs (Intel Xeon).", "r²SCAN+rVV10 single point with electric field gradients on a coarser k-mesh as a check (10 atoms, 1,568 k-points, spin-polarised): 2.1 min on 16 vCPUs (Intel Xeon).", "r²SCAN+rVV10 single point (10 atoms, 675 k-points, spin-polarised): 2.0 min on 16 vCPUs (AMD EPYC).", "Together these used 96 vCPU-minutes."]}}